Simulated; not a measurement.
{"formula": "YCuOS", "space_group": "P4/nmm", "property": "electronic permittivity and Born charges", "method": {"name": "HSE06 perturbation theory, with the ions held, on the structure from r²SCAN", "program": "dft", "known_error": "In our tests of HSE06 on 19 crystals without moments, the electronic permittivity was typically 2% from the measured one, and at worst 35% too low."}, "notes": ["The indices and the reflectance, at normal incidence, hold well below the gap and above the vibrations, and the polarisability is by Clausius and Mossotti's relation. A single permittivity is a mean over directions, and the single index and the reflectance follow from the mean electronic permittivity. The principal indices are listed lowest first, and the birefringence is their spread.", "Tensors have x along a and y in the plane of a and b, and a Born tensor is that of the atom at its site's listed position, with a row for each direction of the field.", "The structure's stability wasn't tested in HSE06.", "The remaining notes are on the crystal's structure and ground state.", "r²SCAN puts Cu's and Ag's filled d levels too high, so such a compound's gap is typically 0.6 to 1.1 eV too narrow, and can close."], "values": {"electronic_permittivity": 5.92, "refractive_index": 2.43, "principal_refractive_indices": [2.311, 2.491, 2.491], "birefringence": 0.18, "reflectance_below_the_gap": 0.174, "electronic_polarisability_Å3_per_formula_unit": 8.98, "electronic_permittivity_tensor": [[6.21, 0, 0], [0, 6.21, 0], [0, 0, 5.34]], "born_charges_e": [{"site": "Y", "mean": 4.27, "tensor": [[4.3, 0, 0], [0, 4.3, 0], [0, 0, 4.22]]}, {"site": "Cu", "mean": 0.76, "tensor": [[0.9, 0, 0], [0, 0.9, 0], [0, 0, 0.48]]}, {"site": "O", "mean": -2.88, "tensor": [[-2.82, 0, 0], [0, -2.82, 0], [0, 0, -3.0]]}, {"site": "S", "mean": -2.16, "tensor": [[-2.39, 0, 0], [0, -2.39, 0], [0, 0, -1.69]]}]}, "structure": {"origin_choice": 2, "cell": {"a": 3.809, "c": 8.348}, "sites": [["Y", "2c", 0.25, 0.25, 0.3636], ["Cu", "2a", 0.75, 0.25, 0], ["O", "2b", 0.75, 0.25, 0.5], ["S", "2c", 0.25, 0.25, 0.8262]], "relaxed_in": "r²SCAN", "starting_structure": "a calculated one from the Open Quantum Materials Database"}, "ground_state": {"method": "r²SCAN", "program": "dft", "energy_above_hull_meV_per_atom": 36, "magnetic_order": "none"}, "run_times": {"this_property": ["HSE06 single point (8 atoms, 75 k-points): 14 s on 16 vCPUs (Intel Xeon).", "HSE06 DFPT permittivity and Born charges with their ground state (8 atoms, 75 k-points, 256-point k-mesh for the field's response in a reduced basis, 400-point k-mesh for the sum of the electric susceptibility, 32-point k-mesh for the exact exchange in that response): 12 min on 16 vCPUs (Intel Xeon).", "Together these used 3.3 vCPU-hours."]}}